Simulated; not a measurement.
{"formula": "Sr2GdTaO6", "space_group": "C2/m", "property": "refractive index and optical absorption", "method": {"name": "r²SCAN by independent particles, moved to HSE06's gap, without excitons, local fields, phonons or spin–orbit coupling", "program": "dft", "known_error": "We have no test on magnets, and in our tests on 54 other crystals with direct gaps over 1.2 eV, it missed the refractive index measured below the gap by 3% on average."}, "notes": ["In a magnet one shift for all transitions is crude, and those within an ion's own shell, which colour many such crystals, are missing. r²SCAN misplaces the f levels of Gd, so the transitions from or to them are unreliable.", "Spin–orbit coupling, which is left out, narrows the band gap by an estimated 0.06 eV, and may move the onsets by as much.", "The onsets share the error of HSE06's gap. In our tests on 35 oxides of early transition metals to which it gave over 4 eV, HSE06's gap was always wider than the measured one, mostly an edge of absorption, by 1.0 eV on average.", "The remaining notes are on the crystal's structure and ground state.", "In a wide-gap oxide of Ti, V, Nb, Ta, Mo or W, the gap in r²SCAN is typically 0 to 15% below the measured edge of absorption, by our tests.", "r²SCAN can choose the wrong magnetic order, or give one to a crystal that really has none."], "caution": "The crystal's structure or ground state is in some doubt; see the notes after the results.", "values": {"refractive_index_at_long_wavelengths": 1.97, "electronic_permittivity": 3.87, "refractive_index_at_589_nm": 2.0, "refractive_index_at_589_nm_by_polarisation": {"along b": 1.99, "at 10° from a": 2.0, "nearly perpendicular to the ab plane": 2.01}, "birefringence_at_long_wavelengths": 0.021, "birefringence_at_589_nm": 0.022, "abbe_number": 39, "onset_of_direct_absorption_at_1_per_μm_eV": 5.42, "onset_above_band_gap_eV": 0.31, "onset_of_direct_absorption_at_10_per_μm_eV": 5.88, "direct_absorption_at_589_nm_per_μm": 0, "efficiency_of_an_ideal_solar_cell_0.5_μm_thick_by_direct_absorption_percent": 0.0}, "structure": {"cell": {"a": 10.093, "b": 5.884, "c": 5.915, "beta": 124.88}, "sites": [["Sr", "4i", 0.2475, 0, 0.7325], ["Gd", "2a", 0, 0, 0], ["Ta", "2d", 0, 0.5, 0.5], ["O", "4i", 0.2693, 0, 0.1754], ["O", "8j", 0.0529, 0.2631, 0.3221]], "relaxed_in": "r²SCAN", "starting_structure": "a calculated one from the Open Quantum Materials Database"}, "ground_state": {"method": "r²SCAN", "program": "dft", "energy_above_hull_meV_per_atom": 10, "magnetic_order": "ferromagnetic", "kind_of_order_is_decided_in_this_method": false}, "notes_on_the_results": {"notes": ["Every transition is moved up by 1.19 eV, which makes the least direct gap 5.16 eV, as in HSE06. The band gap in HSE06 is 5.11 eV, and without phonons nothing is absorbed between the two.", "The transition across r²SCAN's least direct gap, at Γ, is weak: its Kane energy 2|p|²/m is 0.21 eV, as a mean over polarisations. The first transition at that point whose mean Kane energy is 1 eV or more lies 0.40 eV higher.", "Some polarisation reaches 1 per μm at 5.32 eV, and at 5.56 eV all of them do, a spread of 0.24 eV. The first polarisation lies along b and the last at 48° from a, 90° apart.", "Up to 12 eV, the mean ε₂, smoothed by 0.1 eV, has peaks of 5.9 at 7.1 eV and 4.5 at 9.4 eV.", "The remaining notes are on the crystal's structure and ground state.", "The crystal lies 10 meV per atom above another structure of this formula, one from the Materials Project in space group P2_1/c.", "The magnetic order is undecided, since the lowest states are too close to rank with confidence.", "The gap depends on the order: in r²SCAN and on the same k-points, another state, with opposed spins and no net moment, has a gap that is 0.18 eV wider."]}, "run_times": {"this_property": ["HSE06 single point with band energies (10 atoms, 48 k-points, bands at 4 k-points, spin-polarised): 31 s on 16 vCPUs (Intel Xeon).", "r²SCAN single point with independent-particle optics (10 atoms, 384 k-points, 106 bands, k·p interpolation between the k-points, spin-polarised): 62 s on 16 vCPUs (Intel Xeon).", "r²SCAN single point with independent-particle optics (10 atoms, 384 k-points, 1 k-point for the optics, 46 empty bands, spin-polarised): 60 s on 16 vCPUs (Intel Xeon).", "Together these used 41 vCPU-minutes."]}}